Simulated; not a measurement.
{"formula": "Fe2Se", "space_group": "Cmcm", "property": "magnetocrystalline anisotropy and orbital moments", "method": {"name": "r²SCAN with spin–orbit coupling, in the projected form, by second variation, summed by tetrahedra", "program": "dft", "known_error": "On 20 ferromagnetic metals in our tests, given their measured structures and orders, it had the measured easy direction for 16 and the anisotropy constant within a factor of two for 10, but another order can reverse its sign. r²SCAN has no unique form for spins that can tilt. On 60 random magnets with small cells, in the DFT code but with smearing, older PAW data and coarser k-meshes, the spin–orbit part in its multicollinear form, which we trust less, differed from the projected form's by a median of 21%, and had the other sign for 6. In the projected form, second variation came within 10% of self-consistent runs for 56 of the 58 of those that had both."}, "notes": ["These values belong to the calculated collinear order, which may well not be the real one, and another order would have others.", "The anisotropy is for 0 K, and includes the dipolar energy. We haven't tested the orbital moments against measurements.", "The remaining notes are on the crystal's structure and ground state.", "r²SCAN+rVV10 can give a metal moments that are too large, or that the real one lacks, and can choose the wrong order.", "r²SCAN puts the magnetic metals Cr, Fe and Co too low in energy beside many of their compounds, so this crystal's energy above the hull may be too high."], "caution": "The crystal's structure or ground state is in some doubt; see the notes after the results.", "structure": {"cell": {"a": 3.867, "b": 16.202, "c": 3.213}, "sites": [["Fe", "4c", 0, 0.0654, 0.25], ["Fe", "4c", 0, 0.4427, 0.25], ["Se", "4c", 0, 0.6666, 0.25]], "relaxed_in": "r²SCAN+rVV10", "starting_structure": "a calculated one from the Alexandria database"}, "values": {"anisotropy_constant_MJ_per_m3": 0.62, "anisotropy_energy_meV_per_magnetic_atom": 0.097, "easy_axis": "c", "hard_axis": "b", "direction_is_clear_of_the_k_point_error": true, "orbital_moments_μB": {"spins along c": {"Fe1": 0.061, "Fe2": 0.056, "Se": -0.001}, "spins along a": {"Fe1": 0.061, "Fe2": 0.047, "Se": -0.007}}}, "ground_state": {"method": "r²SCAN+rVV10", "program": "dft", "energy_above_hull_meV_per_atom": 123, "magnetic_order": "antiferromagnetic", "kind_of_order_is_decided_in_this_method": false}, "notes_on_the_results": {"notes": ["In the calculated order, spins are parallel out to 6.02 Å, and opposed in all of the Fe1–Fe2 pairs at 6.11 Å and in none at 6.13 Å. An element's sites are numbered as they come in the structure. The real crystal's pattern can be another.", "Spin–orbit coupling is added to the collinear state by second variation. In r²SCAN the spin moments within atomic spheres are Fe1 ±3.16, Fe2 ±2.68 μB.", "The easiest direction is c. Spins along a cost 0.097 meV per magnetic atom more, and along b, the hardest, 0.182. The barrier between the first two is K = 0.62 MJ/m³, to within about 0.05 from the k-points and how they are summed.", "In meV per magnetic atom, the energy along a less that along c is made of +0.100 from spin–orbit coupling in second variation with smearing, +0.002 from removing the smearing and −0.005 from the dipolar fields between the atoms (without a sample's shape). Half the change in each element's spin–orbit energy is Fe +0.088, Se +0.014. That splits what two elements cause together equally between them, and would add up to the first part if second order were exact.", "Orbital moments are means over a site's atoms, projected on orthogonalised (Löwdin) atomic orbitals, in second variation, and positive where parallel to the atom's spin.", "The dipolar part is summed over the spin density of the run without spin–orbit coupling. It leaves out each atom's field on itself, taking an atom to be all the points that lie nearest to it.", "In its projected form, r²SCAN sees the spin density only along the direction that is being tested, so a tilt of the spins away from that direction has no exchange field.", "The finest k-mesh has 1,600 points. The directions' energies are summed on it by tetrahedra, which have no smearing but converge more slowly with the k-mesh. The density, the spin and orbital moments and the elements' shares have a Gaussian smearing of 0.1 eV. The PAW data and the cutoff, of 561 eV, are the defaults of the DFT code.", "The remaining notes are on the crystal's structure and ground state.", "The magnetic order is undecided, since the lowest states are too close to rank with confidence."]}, "run_times": {"this_property": ["r²SCAN single point (12 atoms, 200 k-points, spin-polarised): 17 s on 8 vCPUs (Intel Xeon).", "NumPy and SciPy, dipolar sum over the spin density: 4 s on 8 vCPUs (Intel Xeon).", "r²SCAN single point with force-theorem magnetic anisotropy, continued from the converged state (12 atoms, 200 k-points, 1,600-point k-mesh for the non-self-consistent bands, spin-polarised): 3.8 min on 8 vCPUs (Intel Xeon).", "Together these used 33 vCPU-minutes."]}}